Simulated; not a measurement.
{"formula": "In3AlN4", "space_group": "Cm", "property": "band gap under pressure", "method": {"name": "r²SCAN, from cells of slightly less and more volume with the shape and atoms relaxed, at 0 K", "program": "dft", "known_error": "In our tests of r²SCAN on nine mostly stiff crystals without moments, the gap's dE/d ln V was on average 1.0 eV from the measured one and its dE/dP 7 meV per GPa, though a soft crystal's error per GPa can be many times that."}, "values": {"gap_slope_with_pressure_meV_per_GPa": 20.9, "gap_slope_with_log_volume_eV": -3.21, "least_direct_gap_slope_with_log_volume_eV": -3.21, "hydrostatic_bulk_modulus_GPa": 154}, "measured": ["Measured on In0.75Al0.25N (alloy, P63mc): pressure slope of the gap 35 meV/GPa (approximate value)."], "structure": {"cell": {"a": 12.596, "b": 3.421, "c": 5.952, "beta": 117.86}, "sites": [["In", "2a", 0, 0, 0], ["In", "2a", 0.2424, 0, 0.9055], ["In", "2a", 0.4867, 0, 0.4897], ["Al", "2a", 0.7442, 0, 0.4169], ["N", "2a", 0.1964, 0, 0.2227], ["N", "2a", 0.4326, 0, 0.0973], ["N", "2a", 0.6818, 0, 0.6555], ["N", "2a", 0.9157, 0, 0.5901]], "relaxed_in": "r²SCAN", "starting_structure": "an ordered model of a disordered alloy, made by putting other elements into a structure from the Materials Project or the Crystallography Open Database and relaxing it with the learned potential PET-OMat"}, "ground_state": {"method": "r²SCAN", "program": "dft", "energy_above_hull_meV_per_atom": 69, "band_gap_eV": 0.73, "magnetic_order": "none"}, "notes_on_the_results": {"notes": ["With 2% less and more volume (steps of 0.02 in ln V), and the shape and atoms relaxed, the pressure changes by +3.21 and −2.94 GPa, which is a bulk modulus of 154 GPa. Each 1% of volume changes a by 0.32%, b by 0.36% and c by 0.33%, and the angles too.", "The r²SCAN gap changes by +63 meV when squeezed and by −65 meV when stretched, so dE/d ln V is −3.21 eV and dE/dP is 20.9 meV per GPa.", "The gap stays direct, so the least direct gap has nearly the same slope.", "The remaining notes are on the crystal's structure and ground state.", "At its size, the gap in r²SCAN is typically 20 to 40% too narrow, by our tests, and can be under half the real one."]}, "run_times": {"this_property": ["r²SCAN relaxation in a fixed cell, 7 runs (8 atoms, 384 k-points): from 7 s (1 step) to 16 s (4 steps) on 16 vCPUs (AMD EPYC), summing to 83 s.", "r²SCAN single point with band energies, 3 runs (8 atoms, 192 k-points): from 13 s (bands at 66 k-points) to 16 s (bands at 85 k-points) on 4 vCPUs (AMD EPYC), summing to 43 s.", "Together these used 25 vCPU-minutes."]}}